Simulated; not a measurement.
{"formula": "Ca3Pt2Zn4", "space_group": "C2/m", "property": "optical response and colour of a metal", "method": {"name": "r²SCAN", "program": "dft", "known_error": "In our tests on 21 metals, its reflectance near 633 nm missed the measured one by 4 percentage points in the median, but by 19 to 28 in copper, TiN and AuAl₂, and in an earlier test by 38 in VN."}, "notes": ["The spectrum is that of independent particles, without local fields or spin–orbit coupling. The free electrons' damping isn't calculated, but taken as 0.1 eV. The transitions between bands are smeared by 0.1 eV, and their lifetimes, which would smooth peaks and dips, are left out.", "A reflectance is a flat surface's at normal incidence, and the colour is that of its mirror reflection in daylight. They and ε are means over polarisations. The film is free-standing and has that mean ε, and the sunlight is AM1.5G. The sphere is far smaller than the wavelength, and a value for a range is a mean over photon energy.", "The lowest plasmon is taken as the first energy at which ε₁ rises through zero with an ε₂ under 2, or under 5 if that zero is sharp. The strongest peak of energy loss can lie far higher. Over 8 eV ε₁ often grazes zero, so the plasmon can be many eV wide, and another zero could have counted. Its energy hasn't been tested against measurement."], "structure": {"cell": {"a": 10.613, "b": 4.25, "c": 9.064, "beta": 113.64}, "sites": [["Ca", "2a", 0, 0, 0], ["Ca", "4i", 0.3676, 0, 0.3106], ["Pt", "4i", 0.3518, 0, 0.7111], ["Zn", "4i", 0.1317, 0, 0.4348], ["Zn", "4i", 0.2799, 0, 0.944]], "relaxed_in": "r²SCAN", "starting_structure": "a calculated one from the Alexandria database"}, "values": {"unscreened_plasma_energy_of_free_electrons_eV": 4.26, "least_unscreened_plasma_energy_over_polarisations_eV": 3.4, "polarisation_of_plasmon_and_onset": "in the direction in which the crystal conducts best", "lowest_plasmon_eV": 11.3, "interband_onset_eV": null, "reflectance_percent": {"450 nm": 53, "550 nm": 60, "633 nm": 59, "650 nm": 60}, "permittivity_at_633_nm": {"ε1": -7.0, "ε2": 13}, "interband_ε2": {"0.5 eV": 87, "0.75 eV": 45, "1 eV": 27, "1.25 eV": 23, "1.5 eV": 19, "2 eV": 13, "3 eV": 7.5, "5 eV": 4.0}, "plasmonic_quality_−ε1/ε2_at_633_nm": 0.54, "colour_CIELAB": {"L*": 81, "a*": -1, "b*": 6, "C*": 6}, "sunlight_absorbed_by_an_opaque_piece_percent": 35, "daylight_through_a_10_nm_film_percent": 34, "width_of_hyperbolic_range_eV": 0.0, "absorption_of_a_small_sphere_in_water_um2_per_um3": {"400 to 700 nm": 25, "700 to 1350 nm": 6.1}, "mean_interband_ε2_from_800_to_2500_nm": 35}, "ground_state": {"method": "r²SCAN", "program": "dft", "energy_above_hull_meV_per_atom": 73, "magnetic_order": "none"}, "notes_on_the_results": {"notes": ["The free electrons' plasma energy is 4.26 eV (5.0 along b, 4.2 at 36° from c and 3.4 at 12° from a). The plasmon is given for light polarised in the direction in which the crystal conducts best. That polarisation's ε₁ first rises through zero at 7.08 eV, but with an ε₂ of 2.5 that is too damped to count as a plasmon. With such a loss a zero counts only if its width is under a fifth of its energy, and this one's width is 2.92 eV. The lowest zero that is sharp, or has little loss, is the plasmon at 11.30 eV.", "For light polarised in the direction in which the crystal conducts best, the ε₂ of the transitions between bands is already over 1 at 0.3 eV, the lowest energy that is looked at, so no onset is given. A clear window, in which it stays under 1 just above the plasmon, is looked for only where the plasmon lies under 5 eV.", "At 633 nm, by axis, ε is −12 + 12i at 12° from c, −8.1 + 15i along b and −1.2 + 12i at 35° from a. Depending on the polarisation, the reflectance runs from 47 to 69%, a contrast of 23 points by the unrounded values.", "The absorption of a small sphere of it in water has no strong, clear peak between 0.5 and 5 eV, but rises to 102 μm² per μm³ by 5 eV. The sphere's plasmon needs ε₁ near −3.5 and a small ε₂.", "From 6.62 eV to 7.49 eV, ε₁ is negative for one polarisation and positive for another, and that is the widest of several such stretches. But to count as hyperbolic it has to be larger in size than ε₂ in both, and no such range is 0.05 eV wide. Within that stretch it comes nearest at 6.98 eV, where ε is −0.22 + 2.5i along b and 0.28 + 3.2i nearly perpendicular to the bc plane."]}, "run_times": {"this_property": ["r²SCAN single point with independent-particle optics (9 atoms, 320 k-points, 80-point k-mesh for the optics, 138 bands, k·p interpolation between the k-points): 64 s on 4 vCPUs (AMD EPYC)."]}}